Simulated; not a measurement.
{"formula": "Mg2RuGe", "space_group": "P6_3/mmc", "property": "electric field gradients and quadrupole couplings", "method": {"name": "r²SCAN", "program": "dft", "known_error": "In our tests on 74 crystals, 83 quadrupole couplings of various elements lay typically 10% from the measured ones, and within 25% four times in five, though small ones can be far off."}, "notes": ["The gradients are for atoms at rest. Vzz is the tensor's principal value of largest size. A coupling is the size of eQVzz/h, for the isotope's tabulated quadrupole moment Q (Stone, IAEA, INDC(NDS)-0833, 2021)."], "caution": "Some of these results are doubtful; see the notes after them.", "structure": {"cell": {"a": 4.255, "c": 8.897}, "sites": [["Mg", "4f", "1/3", "2/3", 0.5822], ["Ru", "2c", "1/3", "2/3", 0.25], ["Ge", "2b", 0, 0, 0.25]], "relaxed_in": "r²SCAN", "starting_structure": "a calculated one from the Alexandria database"}, "values": {"sites": {"Mg": {"Vzz_1e21_V_per_m2": -0.48, "asymmetry": 0.0, "Vzz_axis": "along c (along its bonds to Mg and Ru)", "isotope": "25Mg", "quadrupole_coupling_size_MHz": 2.3, "highest_NQR_line_MHz": 0.69}, "Ru": {"Vzz_1e21_V_per_m2": -3.94, "asymmetry": 0.0, "isotope": "101Ru", "quadrupole_coupling_size_MHz": 43.8, "highest_NQR_line_MHz": 13.2}, "Ge": {"Vzz_1e21_V_per_m2": 17.7, "asymmetry": 0.0, "isotope": "73Ge", "quadrupole_coupling_size_MHz": 84.1, "highest_NQR_line_MHz": 14.0}}}, "ground_state": {"method": "r²SCAN", "program": "dft", "energy_above_hull_meV_per_atom": 46, "magnetic_order": "none"}, "notes_on_the_results": {"notes": ["At Ru and Ge, a coarser mesh of k-points may change the gradient by up to a quarter, or by 0.04 × 10²¹ V/m² where it is small."]}, "run_times": {"this_property": ["r²SCAN single point with electric field gradients (8 atoms, 3,249 k-points): 8 s on 16 vCPUs (AMD EPYC).", "r²SCAN single point with electric field gradients (8 atoms, 1,575 k-points): 16 s on 4 vCPUs (AMD EPYC).", "Together these used 3.2 vCPU-minutes."]}}